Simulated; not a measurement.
{"formula": "LaRh2GaGe", "space_group": "I4mm", "property": "relaxed structure and formation energy", "method": {"name": "r²SCAN", "program": "dft", "known_error": "On alloys and other crystals with few anions or none in our tests, it missed measured formation enthalpies by 0.05 eV per atom and volumes by 1.5% on average. Its competing phases and elements may have used one too. Put on one zero, their energies agreed within 0.13 meV per atom in nine of ten, but about one magnetic run in fifty ended in another state."}, "notes": ["A learned potential took the relaxation's first steps, and DFT finished it. No distortion of lower symmetry was looked for, except any that an order of spins or orbitals brings, so the crystal may be unstable against one.", "The hull is built from a list of measured and predicted phases of these elements, in the same method. Most of those were relaxed by a learned potential and then loosely by DFT, which in a few left the potential's cell as it was.", "In our tests the cohesive energies of 22 transition metals missed by 0.4 eV per atom on average, and a compound carries its elements' errors in proportion.", "The states at the Fermi level are averaged over about 0.1 eV.", "The formation energy is relative to double hcp La, fcc Rh, α-Ga and diamond Ge.", "Our list of phases has no other structure of this formula, so none was compared."], "structure": {"cell": {"a": 4.241, "c": 10.442}, "sites": [["La", "2a", 0, 0, 0], ["Rh", "4b", 0, 0.5, 0.2465], ["Ga", "2a", 0, 0, 0.3691], ["Ge", "2a", 0, 0, 0.6296]], "relaxed_in": "r²SCAN", "before_relaxation": {"source": "a calculated one from the Open Quantum Materials Database", "space_group": "I4mm", "cell": {"a": 4.266, "c": 10.475}, "sites": [["La", "2a", 0, 0, 0], ["Rh", "4b", 0, 0.5, 0.2473], ["Ga", "2a", 0, 0, 0.3718], ["Ge", "2a", 0, 0, 0.6293]]}}, "values": {"formation_energy_eV_per_atom": -0.95, "energy_above_hull_meV_per_atom": 0, "cohesive_energy_eV_per_atom": 5.26, "band_gap_eV": 0.0, "states_at_fermi_level_per_eV_per_atom": 0.51, "unenhanced_sommerfeld_coefficient_mJ_per_K2_per_mol_of_atoms": 1.21, "density_g_per_cm3": 8.61, "volume_Å3_per_atom": 18.78, "magnetic_order": "none", "dimensions_of_bonding": 3, "is_polar": true, "nearest_neighbours_Å": {"Rh–Ge": 2.45, "Rh–Ga": 2.48, "La–Ge": 3.29}, "neighbours": {"La": "4 Ge at 3.29 Å, 4 Ga at 3.30 Å and 8 Rh (4 at 3.34 and 4 at 3.39 Å) [1 more Ge at 3.87 Å]", "Rh": "2 Ge at 2.45 Å, 2 Ga at 2.48 Å, 4 Rh at 3.00 Å and 4 La (2 at 3.34 and 2 at 3.39 Å)", "Ga": "4 Rh at 2.48 Å, 1 Ge at 2.72 Å and 4 La at 3.30 Å", "Ge": "4 Rh at 2.45 Å, 1 Ga at 2.72 Å and 4 La at 3.29 Å [1 more La at 3.87 Å]"}, "lowest_mixture_of_other_formulas": [{"formula": "LaRh2Ga2", "space_group": "I4/mmm", "share_of_atoms": 0.5, "formation_energy_eV_per_atom": -0.9, "structure_is_from": "OQMD"}, {"formula": "LaRh2Ge2", "space_group": "I4/mmm", "share_of_atoms": 0.5, "formation_energy_eV_per_atom": -0.967, "structure_is_from": "the Materials Project"}], "energy_above_that_mixture_meV_per_atom": -17}, "notes_on_the_results": {"notes": ["The relaxed crystal is itself among the listed phases, one from OQMD.", "No lower state came from starting with parallel or opposed spins."]}, "run_times": {"relaxation_and_ground_state": ["The learned potential PET-MAD, first guess at the structure, which DFT may not use (5 atoms): 14 s on 4 vCPUs (AMD EPYC).", "r²SCAN single point, 10 runs: from 8 s (5 atoms, 392 k-points, light settings) to 34 s (10 atoms, 200 k-points, spin-polarised, light settings) on 4 vCPUs (AMD EPYC), summing to 2.7 min.", "r²SCAN single point (10 atoms, 288 k-points, spin-polarised, light settings): 24 s on 16 vCPUs (AMD EPYC).", "r²SCAN relaxation (5 atoms, 400 k-points, 6 steps): 20 s on 4 vCPUs (AMD EPYC).", "r²SCAN single point with band energies (5 atoms, 512 k-points, bands at 210 k-points): 25 s on 4 vCPUs (AMD EPYC).", "Together these used 21 vCPU-minutes."]}}